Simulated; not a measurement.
{"formula": "Y7Cu3", "space_group": "P6_3mc", "property": "magnetic ground state among collinear orders", "method": {"name": "r²SCAN", "program": "dft", "known_error": "On metals with no moment on V to Ni or in an f shell in our tests, it told rightly whether a magnet has a net moment or is an antiferromagnet in 4 of 7, gave moments to 7 of 18 that have no magnetic order, and made weak magnets' moments several times too large. Its competing phases and elements may have used any of our builds. Put on one zero, their energies agreed within 0.13 meV per atom in nine of ten, but about one magnetic run in fifty ended in another state."}, "notes": ["The moments are spins alone, and a site's is that within a sphere whose radius is about 0.4 of its atom's shortest bond.", "A label such as Y1 counts that element's sites, in the structure's order.", "r²SCAN can give a metal moments that are too large, or that the real one lacks, and can choose the wrong order."], "caution": "Some of these results are doubtful; see the notes after them.", "values": {"magnetic_order": "ferromagnetic", "kind_of_order_is_decided_in_this_method": true, "net_moment_μB_per_formula_unit": 2.3, "magnetisation_T": 0.1, "site_moments_μB": {"Y1": 0.21, "Y2": 0.08, "Y3": 0.09}, "spin_polarisation_at_fermi_level_percent": -12, "list_of_orders": [{"order": "parallel spins", "energy_meV_per_magnetic_atom": 0}, {"order": "spins opposed in none of the Y1–Y1 pairs at 6.31 Å and 1/3 at 6.51 Å", "energy_meV_per_magnetic_atom": 48}, {"order": "spins opposed in none of the Y1–Y1 pairs at 6.31 Å and 2/3 at 6.51 Å", "energy_meV_per_magnetic_atom": 87}, {"order": "spins opposed in all of the Y1–Y1 pairs at 6.31 Å (0.2 μB on only half of the Y)", "energy_meV_per_magnetic_atom": 117}]}, "structure": {"cell": {"a": 9.863, "c": 6.315}, "sites": [["Y", "2b", "1/3", "2/3", 0], ["Y", "6c", 0.1271, 0.8729, 0.1787], ["Y", "6c", 0.46, 0.54, 0.5002], ["Cu", "6c", 0.1901, 0.8099, 0.76]], "relaxed_in": "r²SCAN", "starting_structure": "a calculated one from the Alexandria database"}, "ground_state": {"method": "r²SCAN", "program": "dft", "energy_above_hull_meV_per_atom": 31}, "notes_on_the_results": {"notes": ["By their coarse meshes of k-points, the list's energies can be several meV off.", "The polarisation is averaged over about 0.1 eV, and is negative since it favours the minority spin.", "This is the lowest state found from six collinear starts. The list's distances and energies, per magnetic atom, are from rougher runs with fewer k-points, on the structure relaxed from parallel spins. With the two compared states relaxed and with the full k-points, the best other state lies 44 meV per magnetic atom higher. Most of the moment lies outside the spheres of the atoms that count as magnetic, so these energies aren't couplings between those atoms' spins. The list leaves out further states, from +120 up. The atoms that count as magnetic here are 1/7 of the Y."]}}